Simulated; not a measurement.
{"material": "amorphous Zn₈₀Si₂₀ oxide", "nominal_atomic_percent": {"O": 54.55, "Si": 9.09, "Zn": 36.36}, "how_its_cells_were_made": "The learned potential PET-MAD-S 1.6 cooled 6 melts of about 99 atoms (starting temperature 3500 to 3900 K) at 77 to 87 K/ps, with its pressure corrected to DFT's, to 45% of their starting temperature, and then to 300 K in a few ps. VASP, in r²SCAN+rVV10 without spin, then relaxed each glass's atoms and volume at 0 K. Springs kept the hot anions from pairing. So fast a quench leaves more disorder than a real glass has, and the composition may really crystallise or unmix.", "cell": "Number 6 of 6. One cell's values scatter about the glass's.", "atoms_in_the_cell": {"O": 54, "Si": 9, "Zn": 36}, "structure": {"method": "A learned potential's quench, last relaxed in r²SCAN+rVV10 by our DFT code.", "cubic_cell_side_angstrom": 10.68, "positions_angstrom": {"O": [[6.76, 6.76, 6.25], [10.58, 9.67, 1.85], [2.48, 1.98, 9.71], [5.43, 9.05, 6.86], [8.82, 0.46, 0.51], [1.44, 0.72, 3.64], [9.52, 3.47, 6.67], [1.17, 3.86, 5.0], [9.91, 5.05, 2.29], [7.38, 7.44, 8.68], [1.3, 7.65, 5.74], [0.73, 7.03, 3.33], [7.49, 6.66, 3.08], [5.05, 6.31, 8.27], [4.83, 7.37, 4.75], [4.07, 0.34, 8.1], [0.05, 1.0, 9.01], [10.66, 8.51, 7.87], [3.18, 2.35, 2.07], [0.56, 6.75, 0.81], [6.21, 7.97, 1.13], [3.13, 1.69, 5.64], [4.72, 8.96, 9.97], [0.75, 0.68, 6.08], [2.93, 5.93, 10.17], [1.11, 5.97, 7.66], [2.54, 8.24, 8.0], [5.27, 3.65, 10.07], [7.0, 9.04, 4.9], [7.2, 10.57, 9.11], [3.05, 7.79, 2.1], [2.81, 9.77, 5.23], [9.72, 5.85, 9.41], [9.94, 8.86, 4.56], [7.42, 5.68, 0.65], [9.42, 1.72, 3.72], [8.08, 9.74, 2.47], [4.65, 9.91, 2.9], [1.98, 4.96, 2.18], [3.68, 3.75, 7.57], [6.28, 2.09, 6.81], [5.96, 1.43, 3.88], [5.07, 0.98, 0.53], [8.88, 8.45, 0.13], [7.22, 4.21, 4.47], [4.16, 4.05, 4.6], [9.75, 6.27, 5.2], [2.42, 10.12, 0.61], [5.24, 5.65, 2.17], [0.43, 3.62, 9.33], [7.98, 2.76, 9.47], [7.63, 2.59, 1.61], [0.5, 2.03, 0.8], [7.2, 4.79, 7.86]], "Si": [[0.86, 2.17, 9.89], [6.54, 6.53, 1.72], [1.24, 7.55, 7.36], [5.97, 8.08, 5.68], [6.6, 6.31, 7.82], [0.64, 5.86, 2.19], [9.09, 9.68, 1.18], [0.06, 7.47, 4.72], [2.1, 0.54, 5.11]], "Zn": [[3.58, 9.5, 6.97], [4.58, 1.11, 2.5], [2.77, 4.07, 6.01], [10.25, 10.58, 3.64], [5.43, 5.45, 4.19], [1.83, 0.86, 1.71], [4.05, 4.82, 9.06], [9.22, 4.09, 8.69], [9.26, 7.66, 8.89], [3.46, 6.02, 1.41], [2.58, 3.61, 3.42], [5.0, 2.37, 5.3], [3.55, 8.55, 3.83], [10.48, 2.41, 5.26], [3.25, 1.97, 7.79], [9.22, 6.35, 0.54], [3.82, 7.48, 9.27], [6.67, 8.76, 9.95], [6.44, 10.25, 3.52], [0.05, 4.95, 6.32], [7.62, 3.62, 6.26], [1.44, 8.57, 1.26], [7.51, 2.5, 3.54], [8.28, 8.25, 3.74], [6.92, 1.06, 0.37], [8.69, 5.26, 3.8], [8.79, 0.98, 9.24], [1.02, 5.5, 9.69], [6.23, 3.05, 8.48], [3.73, 10.66, 9.98], [7.04, 3.86, 0.3], [0.37, 10.38, 7.65], [6.02, 0.18, 7.62], [4.44, 8.93, 1.23], [9.51, 2.14, 1.68], [3.94, 2.64, 0.31]]}}, "density": {"method": "The volume that VASP's r²SCAN+rVV10 gave after the learned potential's quench.", "known_error": "It was 4% from the measured density (root mean square) in 45 oxide glasses and dense films.", "g_per_cm3": 4.73}, "thermal_conductivity": {"method": "Calculated by the harmonic theory of Allen and Feldman, in r²SCAN+rVV10 without spin, by our plane-wave PAW DFT code. That relaxed the cell's atoms again at its volume, to 0.003 eV/Å, and found its force constants by perturbation theory, at 500 eV and Γ. They were interpolated to 4×4×4 wavevectors, with the long-ranged forces of the Born charges. A mode's diffusivity sums its couplings to the others by the heat flux, and we gave that sum's delta function a Gaussian's standard deviation of 1.1 meV, which is four spacings of the lower half of the modes. The modes have Bose–Einstein statistics, and the structure is frozen at every temperature. Anharmonicity, the long free paths of sound waves, any electrons' heat and a film's interfaces are left out.", "known_error": "It usually reads low, and it failed its check on films. For about 55 bulk oxide glasses at room temperature, it gave a median 0.8 of the measured value, and 0.65 to 1.1 for eight in ten. About a quarter of those were measured as diffusivities, which we multiplied by our own heat capacities. For 19 oxide and nitride films the median was 0.8 too, but that range was 0.5 to 1.6, and it predicted the changes between one laboratory's films no better than assuming none. In–Zn and In–Ga–Zn oxides read 0.45 to 0.75, and no oxide of Hf or Zr could be checked. Other temperatures are nearly unchecked, and the cold values can be much lower still, as Si₃N₄'s was at 100 K.", "at_300_k_w_per_m_k": 0.669, "along_x_y_and_z_at_300_k_w_per_m_k": [0.721, 0.641, 0.646], "by_temperature_w_per_m_k": {"100 K": 0.416, "150 K": 0.523, "200 K": 0.591, "250 K": 0.637, "300 K": 0.669, "400 K": 0.71, "500 K": 0.734, "600 K": 0.749}}, "dielectric_response": {"method": "Perturbation theory in r²SCAN+rVV10 by our DFT code, on a shifted 2×2×2 mesh, with the ions' part from the harmonic modes at Γ. One soft mode can dominate that part in a cell.", "known_error": "These weren't themselves checked against measurements. In 356 oxide cells both constants were a median 2% above those of a method in VASP, whose static constant erred by about 25% against measured oxides. That one was 1.6 to 1.8 times too high for five of nine films with much La or Zr, and only 0.4 to 0.6 of the four highest measured constants, those of Nb₂O₅, SrTa₂O₆, LaLuO₃ and a bismuth borate.", "electronic_dielectric_constant": 3.5, "static_dielectric_constant": 10.3, "mean_born_charges_e": {"O": -1.91, "Si": 3.15, "Zn": 2.07}}, "run_times": ["r²SCAN+rVV10 relaxation, perturbation theory with a field and Allen–Feldman sums in our DFT code (99 atoms): 590 s on 16 vCPUs (AMD EPYC)."]}